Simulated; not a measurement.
{"formula": "KCu2HfBr8", "space_group": "P-1", "property": "magnetic ground state among collinear orders", "method": {"name": "r²SCAN+rVV10", "program": "dft", "known_error": "On insulators without a U in our tests, it told rightly whether a magnet has a net moment or is an antiferromagnet in 124 of 135, missed measured ordered moments by 0.4 μB on average, and gave an order to 9 of 22 that really have none. Its competing phases and elements may have used any of our builds. Put on one zero, their energies agreed within 0.13 meV per atom in nine of ten, but about one magnetic run in fifty ended in another state."}, "notes": ["The moments are spins alone, and a site's is that within a sphere whose radius is about 0.4 of its atom's shortest bond.", "A label such as Br4 counts that element's sites, in the structure's order.", "The values with spin–orbit coupling rest on a further run, with no atom moved and the spins started along c. All the others leave it out.", "r²SCAN binds monovalent Cu in halides too weakly against divalent Cu and the metal, by 0.3 to 0.5 eV for each Cu atom in our tests against measurement. So it makes the real CuCl, CuBr and CuI unstable, and halides with less Cu too stable.", "Without a U, the gap in r²SCAN+rVV10 of a compound with moments on an open d shell can be several times too narrow."], "caution": "Some of these results are doubtful; see the notes after them.", "structure": {"cell": {"a": 6.465, "b": 6.843, "c": 8.823, "alpha": 69.69, "beta": 80.46, "gamma": 81.45}, "sites": [["K", "1a", 0, 0, 0], ["Cu", "2i", 0.5218, 0.4776, 0.1812], ["Hf", "1g", 0, 0.5, 0.5], ["Br", "2i", 0.0922, 0.5042, 0.781], ["Br", "2i", 0.1447, 0.8554, 0.3551], ["Br", "2i", 0.3714, 0.2981, 0.4518], ["Br", "2i", 0.4857, 0.7779, 0.9504]], "relaxed_in": "r²SCAN+rVV10", "starting_structure": "a calculated one from the Alexandria database"}, "values": {"magnetic_order": "antiferromagnetic", "kind_of_order_is_decided_in_this_method": true, "net_moment_μB_per_formula_unit": 0.0, "site_moments_μB": {"Cu": [0.3, -0.3], "Br4": [0.08, -0.08]}, "with_spin_orbit": {"sizes_of_spin_moments_μB": {"Cu": 0.3}}, "without_it_on_the_same_k_points": {"sizes_of_spin_moments_μB": {"Cu": 0.3}}, "list_of_orders": [{"order": "the ground state's order (spins opposed in none of the Cu–Cu pairs at 3.16 Å, none at 5.70 Å, all at 6.47 Å and all at 6.73 Å)", "energy_meV_per_magnetic_atom": -7.1}, {"order": "spins opposed in none of the Cu–Cu pairs at 3.16 Å, none at 5.70 Å, none at 6.47 Å and all at 6.73 Å", "energy_meV_per_magnetic_atom": -7.1}, {"order": "spins opposed in none of the Cu–Cu pairs at 3.16 Å, all at 5.70 Å, all at 6.47 Å and all at 6.73 Å", "energy_meV_per_magnetic_atom": -6.9}, {"order": "spins opposed in none of the Cu–Cu pairs at 3.16 Å, all at 5.70 Å, none at 6.47 Å and all at 6.73 Å", "energy_meV_per_magnetic_atom": -6.8}, {"order": "parallel spins", "energy_meV_per_magnetic_atom": 0}, {"order": "spins opposed in all of the Cu–Cu pairs at 3.16 Å, none at 5.70 Å, 2/3 at 6.47 Å and none at 6.73 Å", "energy_meV_per_magnetic_atom": 38}]}, "ground_state": {"method": "r²SCAN+rVV10", "program": "dft", "energy_above_hull_meV_per_atom": 47}, "notes_on_the_results": {"notes": ["By their coarse meshes of k-points, the list's energies can be several meV off.", "Spins are parallel out to 5.70 Å, and opposed in all of the Cu–Cu pairs at 6.47 Å and in all at 6.73 Å. The spins form alternating (110) layers, 4.7 Å apart.", "This is the lowest state found from 17 collinear starts. The list's distances and energies, per Cu, are from rougher runs with fewer k-points, on the structure relaxed from parallel spins. With the full k-points, and relaxed only where that promised a gain, this state lies 7.1 meV per Cu below parallel spins. Relaxing this order promised next to no gain, so its structure is the one to which the parallel start relaxed. The list leaves out further states, from −0.2 up."]}}